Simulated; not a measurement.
{"formula": "BaMgF4", "space_group": "Cmc2_1", "property": "Seebeck coefficient against doping and temperature", "of": {"carriers": "holes"}, "method": {"name": "Boltzmann equation at a constant relaxation time, on r²SCAN's bands with spin–orbit coupling", "program": "The DFT code and BoltzTraP2 26.3.1"}, "notes": ["BoltzTraP2 interpolated the bands from 104 k-points that symmetry leaves distinct, and misses further points near the edges by about 3 meV.", "Each mass is that of one parabolic band with as many holes and the same conductivity or Seebeck coefficient.", "The values without an axis are for grains of all orientations side by side.", "While one sign of carrier conducts, the coefficient depends on how the relaxation time changes with energy, and not on its length. The second set of values has scattering in proportion to the density of states, which in doped crystals missed measurements by more, nearly always falling short, and sometimes had the wrong sign.", "Doping only moves the Fermi level in the static crystal's bands, which is crude at 10²¹ per cm³. Phonon drag and polarons are left out, and whether the crystal can be so doped or so heated isn't calculated.", "The remaining notes are on the crystal's structure and ground state.", "The gap of a halide in r²SCAN is typically 25 to 35% too narrow, by our tests."], "caution": "Some of these results are doubtful; see the notes after them.", "structure": {"cell": {"a": 4.124, "b": 14.477, "c": 5.819}, "sites": [["Ba", "4a", 0, 0.148, 0], ["Mg", "4a", 0, 0.4141, 0.0366], ["F", "4a", 0, 0.079, 0.5453], ["F", "4a", 0, 0.3039, 0.2337], ["F", "4a", 0, 0.333, 0.772], ["F", "4a", 0, 0.4753, 0.3462]], "relaxed_in": "r²SCAN", "starting_structure": "a measured one from the Crystallography Open Database"}, "values": {"net_doping_per_cm3": [1e+18, 1e+19, 1e+20, 1e+21], "seebeck_coefficient_microvolt_per_K": {"300 K": [860, 661, 463, 264], "600 K": [908, 710, 511, 312], "900 K": [934, 736, 538, 339]}, "seebeck_coefficient_with_scattering_by_density_of_states_microvolt_per_K": {"300 K": [848, 650, 452, 256], "600 K": [903, 705, 506, 308], "900 K": [931, 733, 535, 336]}, "seebeck_coefficient_by_axis_microvolt_per_K": {"a": {"300 K": [847, 649, 450, 252], "600 K": [903, 705, 506, 308], "900 K": [931, 733, 535, 336]}, "b": {"300 K": [879, 681, 482, 283], "600 K": [918, 719, 521, 322], "900 K": [940, 742, 544, 345]}, "c": {"300 K": [874, 675, 477, 277], "600 K": [910, 712, 514, 314], "900 K": [935, 737, 539, 340]}}, "conductivity_over_relaxation_time_1e18_per_ohm_m_s": {"300 K": [0.0021, 0.021, 0.21, 2.1], "600 K": [0.0016, 0.016, 0.16, 1.6], "900 K": [0.0013, 0.013, 0.13, 1.3]}, "conductivity_over_relaxation_time_by_axis_1e18_per_ohm_m_s": {"a": {"300 K": [0.0036, 0.036, 0.36, 3.4], "600 K": [0.0025, 0.025, 0.25, 2.4], "900 K": [0.002, 0.02, 0.2, 2.0]}, "b": {"300 K": [0.0011, 0.011, 0.11, 1.1], "600 K": [0.00097, 0.0097, 0.097, 0.96], "900 K": [0.00081, 0.0081, 0.081, 0.8]}, "c": {"300 K": [0.0016, 0.016, 0.16, 1.6], "600 K": [0.0013, 0.013, 0.13, 1.3], "900 K": [0.0011, 0.011, 0.11, 1.0]}}, "fermi_level_below_the_valence_band_top_eV": {"300 K": [-0.21, -0.15, -0.09, -0.03], "600 K": [-0.46, -0.34, -0.22, -0.1], "900 K": [-0.72, -0.55, -0.37, -0.19]}, "conductivity_mass_in_electron_masses": {"300 K": [13, 13, 13, 14], "600 K": [18, 18, 18, 18], "900 K": [22, 22, 22, 22]}, "seebeck_mass_in_electron_masses": {"300 K": [17, 17, 17, 16], "600 K": [12, 12, 12, 12], "900 K": [10, 10, 10, 10]}, "highest_power_factor_over_relaxation_time_1e10_W_per_m_K2_s": {"300 K": 14, "600 K": 15, "900 K": 15}, "doping_at_that_power_factor_per_cm3": {"300 K": 1e+21, "600 K": 1e+21, "900 K": 1e+21}, "seebeck_coefficient_at_that_power_factor_microvolt_per_K": {"300 K": 264, "600 K": 312, "900 K": 339}, "gap_of_these_bands_eV": 7.99}, "ground_state": {"method": "r²SCAN", "program": "dft", "energy_above_hull_meV_per_atom": 4, "magnetic_order": "none"}, "notes_on_the_results": {"notes": ["The holes are so heavy that they may hop rather than move in bands, which the calculation assumes.", "The bands have a gap of 7.99 eV, against a gap of 8.00 eV without spin–orbit coupling.", "Within 0.3 eV of their top, the valence bands have maxima at the zone-boundary point k = (0.5, 0.5, 0) (one valley), at Γ (one valley), at Γ (one valley, 0.02 eV lower), at the zone-boundary point k = (0.5, 0.5, 0.5) (one valley, 0.02 eV lower) and further off at other points. Here k is in the reciprocal axes of the conventional cell. Valleys with a barrier of under 15 meV between them count as one.", "The highest power factor is sought among the dopings of 10¹⁷ to 10²¹ per cm³ that give the coefficient the carriers' own sign, and leave the Fermi level within 0.5 eV of the gap. At 300, 600 and 900 K it is still rising at one of those limits."], "on_the_method": {"known_error": "In our only tests with gaps over 1 eV in r²SCAN, on three oxides and TiCoSb, whose gaps reach 2.2 eV, it fell short of all 14 measured coefficients, typically by a third."}}, "run_times": {"this_property": ["r²SCAN+SOC single point with band energies, 3 runs (12 atoms, 48 k-points): from 15 s (bands at 27 k-points) to 23 s (bands at 63 k-points) on 16 vCPUs (AMD EPYC), summing to 56 s.", "BoltzTraP2, band interpolation and Boltzmann transport (12 atoms, 34 bands, 104 irreducible k-points): 19 s on 4 vCPUs (AMD EPYC).", "BoltzTraP2, band interpolation and search for valleys (12 atoms, 34 bands, 104 irreducible k-points): 6 s on 4 vCPUs (AMD EPYC).", "Together these used 17 vCPU-minutes."]}}